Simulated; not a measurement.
{"film": "amorphous In–Ga–Zn oxide (In:Ga:Zn = 3:1:1)", "defect": "an oxygen vacancy", "method": "Plane-wave PAW DFT in VASP 6.6.1, with the potentials In_d, Ga_d_GW, Zn, O and H, at 450 eV, in a periodic amorphous cell of about 72 metal atoms, made self-consistent at the one k-point (¼, ¼, ¼). Each run begins with a rough one in PBEsol, which in a charged cell gives a BRMIX warning, as it starts from neutral atoms. Every run is a single point at a structure that r²SCAN relaxed in our DFT code, in a cell that a learned potential had quenched. A defect's structure is a minimum from a search about one site. It needn't be the lowest there, nor its charge the stable one. The cell has one defect for about 100 O, and a uniform background cancels any charge. Its O are matched to the perfect film's by the least movement, which also names any vacant site, and a distance from the defect is from the nearest of that site and its H. r²SCAN and LAK are meta-GGAs, and HSE06 is a screened hybrid. A shift is a core electron's binding energy, as XPS sees it, less its element's mean in the perfect cell. An initial-state shift has no hole, and is that of the depth of r²SCAN's 1s level, for the metals too. A shift with the hole comes from the cost in total energy of taking an electron from one atom's O 1s, In 3d, Ga 2p or Zn 2p shell and out of the cell, while the valence electrons relax, without spin, and the atoms and the other core electrons are held. That cost less the 1s level's depth is set against its mean over eight O, or two atoms of that metal, drawn at random from the perfect cell, and the difference is added to the initial-state shift. A defect's cell is aligned with the perfect one on the levels of the half of the atoms that lie furthest from the defect. The atoms described are any hydroxyl's O, the nearest metal to any H on metal and, where electrons are trapped, the nearby metal or pair of metals whose spheres gain most s electrons in r²SCAN. Beside an H, those must also match the metals that hold the electrons in our DFT code. If that leaves no O or no metal, the most changed one is added, which is that within 4 Å whose 1s level the defect moves most, up or down. In, Ga and Zn count as bonded to O within 2.65, 2.35 and 2.5 Å, and to H within 2.45, 2.2 and 2.25, and H to O within 1.3.", "film's_making": "The film is modelled by 8 cubic, periodic and stoichiometric cells of 168 atoms, with no surface and no hydrogen of their own. A learned potential cooled each from a melt, at 10 K/ps from 1,900 to 700 K, at no pressure. r²SCAN relaxed the cells to zero pressure, though a cube keeps a shear stress of about 1 GPa, and aged them: it put a vacancy (neutral, and +2) or a proton at each O, or a hydride beside each metal atom, relaxed, undid that and relaxed again, and kept any form that was over 0.04 eV lower with no O–O or metal–metal bond. A wider search can still find lower ones. A sputtered or ALD film isn't made so, and its structure may differ.", "known_errors": "An initial-state shift can have the wrong sign beside a defect: in our first 450 or so defects, r²SCAN's hole added 0.4 to 1.0 eV at a hydroxyl, and took 0.3 to 1.0 eV from a metal with trapped electrons, 0.2 ± 0.1 from a hydride's metal and 0.1 ± 0.2 from an O beside a vacancy. Beside a charged defect that was alone, with no free carriers, the shifts would be roughly 0.2 eV higher for each positive charge and lower for each negative one, which can be 100% of them, and that isn't added. The few drawn atoms leave the zero of the shifts with a hole unsure by about 0.04 eV, or 8% of a shift of 0.5 eV. In five defects' cells, a cutoff of 600 eV or four k-points moved r²SCAN's shifts by at most 0.01 eV, or 2% of their mean size. Between gases, such shifts were within about 5% of those of PySCF with all electrons, though each metal had only two or three gases. No larger cell was tried, and no second code has repeated a film.", "lab_check": "Against hydroxyls' measured O 1s shifts in eight crystalline hydroxides and oxyhydroxides, r²SCAN's were 14% (0.16 eV) off on average, mostly too small, which passes our bar of 25%. LAK's and HSE06's were 12% off. In amorphous InGaZnO₄, ZnGa₂O₄ and ZnAl₂O₄, seven separations of O 1s from a metal's line, less the same in that metal's own oxide, were 92% (0.23 eV) off in r²SCAN, which misses that bar, though the sources themselves scatter by 0.1 to 0.3 eV. The shifts of metal–metal bonds in GaSe and InSe had the right sign and were 33% too small, but are too few for a test. No shift at a vacancy or a hydride was checked.", "series": "XPS shifts: oxygen vacancies in amorphous In–Ga–Zn oxide (In:Ga:Zn = 3:1:1)", "cell": {"name": "cell 2, site 160", "atoms_with_no_defect": "In42 Ga14 Zn14 O98", "side_Å": 12.91, "film's_density_g/cm³": 6.27}, "charge": "+2", "metals_about_the_vacant_site_in_the_perfect_film": "In3", "atoms_within_4_Å_of_the_defect_or_described_below,_by_their_numbers_in_this_cell,_xyz_in_Å": "the vacant site: 0.00 0.00 0.00; O 121: 1.03 -0.94 1.04; In 28: 1.78 1.02 0.81; In 26: -1.08 -1.55 1.18; O 113: -0.47 0.62 -2.09; O 82: -2.48 -0.12 0.16; In 2: -1.99 1.56 -0.96; O 83: -1.23 -0.06 2.67; O 92: -1.12 2.80 0.52; O 145: 2.70 0.85 -1.19; In 14: 1.42 1.04 -2.94; O 124: -2.11 -2.78 -0.22; In 31: -0.96 -0.99 -3.35; Ga 52: -3.31 -1.43 -0.91; O 77: 2.06 3.15 0.26; O 85: 1.44 2.14 2.82; O 86: -0.07 -2.72 2.74; In 23: 2.01 -2.73 1.98", "about_this_form": ["The film doesn't go back once this defect is undone, so its changes include a lasting rearrangement."], "atoms": [{"line": "O 1s of atom 113", "is": "the most changed O within 4 Å", "neighbours_(and_how_many_O_each_metal_has)": "In at 2.10 Å (5 O), In at 2.12 Å (6 O), In at 2.12 Å (5 O)", "from_the_defect_Å": 2.23, "in_the_perfect_film": "In at 2.07 Å (5 O), In at 2.07 Å (5 O), In at 2.08 Å (6 O)", "moved_from_there_Å": 0.61, "initial-state_shift_in_r²SCAN_eV": 0.48, "of_which_the_change_from_the_perfect_film_eV": 0.32, "shift_with_the_hole_eV": {"r²SCAN": 0.4, "LAK": 0.44, "HSE06": 0.42}}, {"line": "In 3d of atom 28", "is": "the most changed metal within 4 Å", "neighbours": "O at 2.08, 2.11, 2.21, 2.22 and 2.32 Å; nearest metal Zn at 3.19 Å", "from_the_defect_Å": 2.2, "in_the_perfect_film": "O at 2.06, 2.14, 2.27, 2.28, 2.35 and 2.37 Å; nearest metal In at 3.04 Å", "moved_from_there_Å": 0.23, "initial-state_shift_in_r²SCAN_eV": 0.44, "of_which_the_change_from_the_perfect_film_eV": 0.36, "shift_with_the_hole_eV": {"r²SCAN": 0.32, "LAK": 0.33, "HSE06": 0.35}}], "other_atoms_within_4_Å": {"columns": "the atom (and its neighbours), its distance from the defect in Å, its initial-state shift in r²SCAN, and the change in that from the perfect film, in eV", "rows": ["O 121 (In3, was In4) 1.74 0.02 0.28", "In 26 (5 O) 2.23 0.14 0.12", "O 82 (In3Ga) 2.49 0.52 0.22", "In 2 (5 O) 2.71 0.40 0.33", "O 83 (In3) 2.94 -0.48 0.18", "O 92 (In2Ga) 3.06 0.51 0.28", "O 145 (In2GaZn) 3.07 0.33 0.31", "In 14 (6 O) 3.43 0.29 0.20", "O 124 (In2Ga, was In2Ga2) 3.50 -0.28 -0.24", "In 31 (5 O) 3.63 0.21 0.03", "Ga 52 (5 O) 3.71 -0.06 -0.02", "O 77 (In3Zn) 3.77 0.37 0.31", "O 85 (In3Zn) 3.82 0.14 0.24", "O 86 (In4) 3.86 0.21 0.18", "In 23 (5 O) 3.93 0.43 0.23"]}, "initial-state_shifts_in_r²SCAN_of_the_cell's_97_O": {"mean_change_from_the_perfect_film_of_the_10_within_4_Å_eV": 0.21, "greatest_eV": {"here": 0.91, "at_the_same_sites_in_the_perfect_film": 0.88}, "number_over_+0.8_eV": {"here": 1, "at_the_same_sites_in_the_perfect_film": 1}}, "rough_addition_to_the_shifts_beside_the_defect_if_it_were_alone,_with_no_background_or_free_carriers,_as_a_point_charge_in_the_film's_calculated_static_permittivity_eV": 0.37, "mean_seconds_for_one_hole_on_16_vCPUs,_with_the_last_two_starting_from_r²SCAN's_orbitals": {"the start in PBEsol": 262, "r²SCAN": 444, "LAK": 674, "HSE06": 2876}, "run_times": ["r²SCAN ground state, with core levels and field gradients, in VASP, 2 runs (167 to 168 atoms): 664 to 689 s each on 16 vCPUs (AMD EPYC).", "single points with a core hole in r²SCAN, then LAK, then HSE06, in VASP, 2 runs (167 atoms): 4,161 to 4,352 s each on 16 vCPUs (AMD EPYC).", "LAK ground state, with core levels and field gradients, in VASP (167 atoms): 745 s on 16 vCPUs (Intel Xeon).", "HSE06 ground state, with core levels and field gradients, in VASP (167 atoms): 2,526 s on 16 vCPUs (Intel Xeon)."]}